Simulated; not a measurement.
{"formula": "La2MnFeO6", "space_group": "P-1", "property": "magnetic ordering temperature, exchange couplings and magnons", "method": {"name": "r²SCAN linear response, with a classical Monte Carlo", "program": "The DFT code and UppASD 6.0.2"}, "notes": ["These values belong to the calculated collinear order, which may well not be the real one, and another order would have others.", "The spins are turned slightly, with all the electrons free to relax, and the energy is mapped on E = −Σ J e·e over pairs of unit vectors, so a positive J favours parallel spins.", "The response leaves out the U with which the crystal was relaxed.", "The Curie–Weiss temperature is much rougher than an ordering temperature, and can have the wrong sign where couplings compete.", "A coupling's neighbours are the number of such pairs that an atom of its first site has, on average.", "An element's sites are numbered as they come in the structure.", "The remaining notes are on the crystal's structure and ground state.", "The crystal's structure is within 0.1 Å of space group R-3.", "In our tests on oxides, the gap in r²SCAN with a U missed measured ones by 0.5 eV on average, and was about as often too wide as too narrow.", "r²SCAN+U can choose the wrong magnetic order, or give one to a crystal that really has none."], "caution": "The crystal's structure or ground state is in some doubt; see the notes after the results.", "structure": {"cell": {"a": 5.436, "b": 5.448, "c": 5.497, "alpha": 61.3, "beta": 61.51, "gamma": 62.11}, "sites": [["La", "2i", 0.2506, 0.2495, 0.2498], ["Mn", "1a", 0, 0, 0], ["Fe", "1h", 0.5, 0.5, 0.5], ["O", "2i", 0.1697, 0.77, 0.3081], ["O", "2i", 0.2391, 0.695, 0.8281], ["O", "2i", 0.3077, 0.1795, 0.7654]], "relaxed_in": "r²SCAN+U (U = 1.7 eV on Mn and 2.5 eV on Fe)", "starting_structure": "a calculated one from the Open Quantum Materials Database"}, "values": {"curie_temperature_K": 261, "mean_field_temperature_K": 395, "curie_weiss_temperature_K": 375, "model_keeps_the_order": true, "magnon_bandwidth_meV": 126, "spin_wave_stiffness_meV_Å2": 101, "exchange_stiffness_pJ_per_m": 2.4, "mean_spins_with_what_they_induce_μB": {"Mn": 3.17, "Fe": 3.83}, "chief_couplings": [{"pair": "Mn–Fe", "distance_Å": 3.87, "neighbours": 2, "J_meV": 14.4}, {"pair": "Mn–Fe", "distance_Å": 3.92, "neighbours": 2, "J_meV": 17.6}, {"pair": "Mn–Fe", "distance_Å": 3.94, "neighbours": 2, "J_meV": 23.3}, {"pair": "Fe–Fe", "distance_Å": 7.74, "neighbours": 2, "J_meV": -3.5}, {"pair": "Fe–Fe", "distance_Å": 7.84, "neighbours": 2, "J_meV": -2.8}, {"pair": "Fe–Fe", "distance_Å": 7.87, "neighbours": 2, "J_meV": -3.2}]}, "ground_state": {"method": "r²SCAN+U", "program": "dft", "energy_above_hull_meV_per_atom": 44, "magnetic_order": "ferromagnetic", "kind_of_order_is_decided_in_this_method": false}, "notes_on_the_results": {"notes": ["In this calculation it is an insulator, with a gap of 0.14 eV. That is judged on a k-mesh, between whose points so narrow a gap may close. The moment on O3 (0.11 μB) counts as induced, and not as a spin. Induced moments are by Hirshfeld's partitioning.", "All of one atom's couplings add up to: Mn +115, Fe +87.9 meV. The model fades them out between 7 and 14 Å, and each sum is of the faded ones, though the chief couplings are given whole.", "In the model this order is stable against every small turn, so no spiral, canting or other order lies lower.", "The magnons are from linear spin-wave theory without anisotropy. Their stiffness is the geometric mean of three principal values that run from 70 to 150 meV Å².", "The response is on a k-mesh of 216 points, with a smearing of 0.05 eV. The DFT code warned that this smearing is too wide for a gap on that mesh, so the couplings may be far from those at 0 K.", "With the same couplings, quantum spins that all had one S would have mean-field and Curie–Weiss temperatures (S + 1)/S times as large as these classical ones. But the model's moments differ in size, and if the real spins do too, no such factor holds.", "For Cr, Mn, Fe and Ni, r²SCAN's couplings are usually too strong (judging by Alaei et al., arXiv:2504.15764). Classical spins order too low, which partly hides that in the temperature.", "The remaining notes are on the crystal's structure and ground state.", "Started from a learned potential's guess instead, DFT relaxes the crystal into another form, with space group C2/m and 12.24 Å³ per atom, which is 23 meV per atom lower, and which the energy above the hull doesn't count."]}, "run_times": {"this_property": ["r²SCAN single point (10 atoms, 5×5×5 k-mesh, spin-polarised, light settings): 43 s on 4 vCPUs (AMD EPYC).", "r²SCAN single point with exchange couplings (10 atoms, 6×6×6 k-mesh, spin-polarised): 3.5 min on 16 vCPUs (Intel Xeon).", "UppASD, classical Heisenberg Monte Carlo temperature scan with the model's ground state and spin waves (2 spins and 186 couplings per cell, supercells of some thousands of spins): 1.8 min on 2 vCPUs (Intel Xeon).", "Together these used 62 vCPU-minutes."]}}